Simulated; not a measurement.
{"formula": "AgCu2SbS4", "space_group": "I-42m", "property": "phonon spectrum", "method": {"name": "harmonic phonons by finite displacements in r²SCAN", "program": "The DFT code for the forces and phonopy 4.13 for the interpolation, with our own scripts for the force constants and sums", "known_error": "In our tests on crystals that r²SCAN makes metals without moments, the entropy at 298 K was typically 2% from the measured one and at worst 13% too low (13 crystals), the highest optical frequency at Γ, without any longitudinal shift, typically 4% and at worst 14% (14), and the zone's boundary wasn't tested."}, "notes": ["The force constants are from frozen waves at 4 distinct wavevectors, on a superlattice that is at least 11 Å across.", "The electrons are smeared by 0.15 eV, which weakens any anomaly that comes from the Fermi surface.", "The sums over the modes are given whether or not the crystal survives to each temperature, and leave out anharmonicity, thermal expansion and the electrons' part.", "The k-points can move a metal's low modes far: in our tests a denser mesh raised one by half in one metal, and made a large imaginary one real in another.", "An instability that the Fermi surface causes between the calculated wavevectors could be missed, as could a weak one to a uniform strain.", "The Debye temperature is that of a Debye spectrum with the same mean frequency, and can lie far from the usual one, which rests on the sound waves.", "The dispersion's lines are in the reciprocal axes of the conventional cell, and run from Γ up to the wave that doubles the primitive cell. A point with * is interpolated, which is least sure for the lowest branches, and can make a real mode imaginary.", "Wavevectors q are in the reciprocal axes of the conventional cell.", "The values leave out spin–orbit coupling.", "The remaining notes are on the crystal's structure and ground state.", "r²SCAN puts Cu's and Ag's filled d levels too high, so such a compound's gap is typically 0.6 to 1.1 eV too narrow, and can close."], "caution": "Some of these results are doubtful; see the notes after them.", "structure": {"cell": {"a": 5.579, "c": 10.71}, "sites": [["Ag", "2a", 0, 0, 0], ["Cu", "4d", 0, 0.5, 0.25], ["Sb", "2b", 0, 0, 0.5], ["S", "8i", 0.2402, 0.2402, 0.3603]], "relaxed_in": "r²SCAN", "starting_structure": "a calculated one from the Alexandria database"}, "values": {"has_imaginary_modes": false, "highest_frequency_cm-1": 343, "optical_frequencies_at_gamma_cm-1": [41, 41, 68, 72, 87, 87, 130, 130, 140, 216, 216, 218, 244, 244, 254, 270, 276, 298, 320, 320, 328], "frequencies_at_zone_boundary_cm-1": {"q = (0, 0, 1)": [40, 40, 49, 49, 59, 65, 79, 79, 113, 116, 133, 133, 225, 225, 228, 234, 236, 236, 259, 287, 306, 326, 326, 343], "q = (1/2, 1/2, 0)": [40, 44, 48, 51, 55, 57, 67, 83, 118, 122, 126, 138, 215, 223, 225, 231, 243, 249, 265, 284, 306, 315, 324, 339], "q = (1/2, 0, 1/2)": [41, 46, 48, 63, 68, 79, 79, 82, 110, 118, 130, 134, 207, 227, 240, 240, 251, 252, 258, 263, 297, 324, 332, 338]}, "dispersion_cm-1": {"(ζ, 0, 0)": {"ζ = 0": [0, 0, 0, 41, 41, 68, 72, 87, 87, 130, 130, 140, 216, 216, 218, 244, 244, 254, 270, 276, 298, 320, 320, 328], "ζ = 1/4*": [30, 35, 45, 49, 60, 70, 72, 85, 87, 128, 129, 139, 210, 222, 229, 242, 245, 252, 267, 273, 296, 323, 327, 329], "ζ = 1/2*": [44, 47, 48, 61, 70, 78, 79, 82, 105, 125, 125, 135, 207, 228, 240, 242, 249, 252, 257, 264, 297, 326, 333, 335], "ζ = 3/4*": [44, 44, 51, 60, 63, 68, 76, 81, 116, 118, 128, 133, 213, 227, 233, 237, 244, 244, 258, 277, 300, 326, 334, 340], "ζ = 1": [40, 40, 49, 49, 59, 65, 79, 79, 113, 116, 133, 133, 225, 225, 228, 234, 236, 236, 259, 287, 306, 326, 326, 343]}, "(ζ, ζ, 0)": {"ζ = 0": [0, 0, 0, 41, 41, 68, 72, 87, 87, 130, 130, 140, 216, 216, 218, 244, 244, 254, 270, 276, 298, 320, 320, 328], "ζ = 1/8*": [23, 24, 41, 41, 52, 69, 71, 86, 87, 129, 130, 140, 212, 218, 225, 242, 246, 253, 267, 277, 297, 320, 325, 328], "ζ = 1/4*": [40, 40, 42, 49, 68, 71, 80, 82, 88, 125, 129, 139, 212, 220, 235, 239, 247, 253, 254, 280, 300, 319, 327, 333], "ζ = 3/8*": [42, 44, 47, 50, 63, 64, 69, 83, 108, 123, 128, 139, 215, 217, 235, 236, 243, 246, 261, 283, 305, 316, 325, 337], "ζ = 1/2": [40, 44, 48, 51, 55, 57, 67, 83, 118, 122, 126, 138, 215, 223, 225, 231, 243, 249, 265, 284, 306, 315, 324, 339]}, "(0, 0, ζ)": {"ζ = 0": [0, 0, 0, 41, 41, 68, 72, 87, 87, 130, 130, 140, 216, 216, 218, 244, 244, 254, 270, 276, 298, 320, 320, 328], "ζ = 1/4*": [17, 17, 33, 42, 42, 68, 71, 86, 86, 131, 131, 139, 217, 217, 218, 243, 243, 253, 267, 279, 299, 321, 321, 331], "ζ = 1/2*": [30, 30, 44, 44, 56, 69, 74, 83, 83, 131, 131, 136, 219, 220, 220, 240, 240, 248, 263, 283, 302, 323, 323, 336], "ζ = 3/4*": [37, 37, 47, 47, 59, 66, 80, 80, 96, 128, 132, 132, 223, 223, 223, 238, 238, 240, 260, 286, 305, 325, 325, 341], "ζ = 1": [40, 40, 49, 49, 59, 65, 79, 79, 113, 116, 133, 133, 225, 225, 228, 234, 236, 236, 259, 287, 306, 326, 326, 343]}}, "density_of_states": {"bin_width_cm-1": 20, "percent_of_modes": [0, 2, 15, 12, 6, 3, 12, 0, 0, 0, 5, 11, 11, 6, 3, 2, 12, 0]}, "mean_frequency_cm-1": 175, "mean_frequency_by_element_cm-1": {"Ag": 70, "Cu": 108, "Sb": 143, "S": 242}, "debye_temperature_of_the_mean_frequency_K": 335, "widest_gap_cm-1": 67, "branch_groups": [{"branches": 12, "range_cm-1": [0, 140], "kinetic_energy_percent": {"Cu": 44, "Ag": 23, "Sb": 19, "S": 13}}, {"branches": 8, "range_cm-1": [207, 287], "kinetic_energy_percent": {"S": 88}}, {"branches": 1, "range_cm-1": [296, 306], "kinetic_energy_percent": {"S": 99}}, {"branches": 3, "range_cm-1": [315, 343], "kinetic_energy_percent": {"S": 80, "Sb": 20}}], "zero_point_energy_meV_per_atom": 32.5, "vibrational_free_energy_meV_per_atom": {"50 K": 31, "100 K": 26, "200 K": 5, "298 K": -27, "600 K": -168, "1000 K": -414}, "vibrational_entropy_J_per_K_mol_atoms": {"50 K": 5.8, "100 K": 14.0, "200 K": 26.8, "298 K": 35.7, "600 K": 52.5, "1000 K": 65.1}, "isochoric_heat_capacity_J_per_K_mol_atoms": {"50 K": 8.6, "100 K": 15.2, "200 K": 21.3, "298 K": 23.1, "600 K": 24.5, "1000 K": 24.8}, "isochoric_specific_heat_at_298_K_J_per_g_K": 0.382, "mean_on_site_force_constant_N_per_m": {"Ag": 47, "Cu": 56, "Sb": 218, "S": 122}, "rms_displacement_along_one_axis_at_298_K_Å": {"Ag": 0.163, "Cu": 0.143, "Sb": 0.097, "S": 0.113}, "rms_displacement_along_one_axis_at_0_K_Å": {"Ag": 0.054, "Cu": 0.056, "Sb": 0.038, "S": 0.054}, "rms_displacement_by_axis_at_298_K_Å": {"Ag": {"c": 0.156, "perpendicular to c": 0.167}, "Cu": {"c": 0.147, "perpendicular to c": 0.142}, "Sb": {"c": 0.093, "perpendicular to c": 0.099}, "S": {"c": 0.118, "perpendicular to c": 0.111}}}, "ground_state": {"method": "r²SCAN", "program": "dft", "energy_above_hull_meV_per_atom": 18, "magnetic_order": "none"}, "notes_on_the_results": {"notes": ["The zone's boundary is listed only where a wave doubles the cell. The softest mode there has 73% of its kinetic energy on Ag, 14% on S and 11% on Cu, and moves the atoms mostly perpendicular to c. Ag moves furthest.", "It's calculated as a metal, without LO–TO splitting, so if the real crystal has a gap, the top of each band of modes may be too low."]}, "run_times": {"this_property": ["r²SCAN single point (8 atoms, 600 k-points): 19 s on 4 vCPUs (AMD EPYC).", "r²SCAN single point, 34 runs: from 20 s (8 atoms, 600 k-points) to 82 s (16 atoms, 300 k-points) on 16 vCPUs (AMD EPYC), summing to 24 min.", "phonopy, phonon spectrum and thermal properties from given force constants (8 atoms): 2 s on 4 vCPUs (AMD EPYC).", "phonopy, phonon density of states from given force constants (8 atoms): 2 s on 4 vCPUs (AMD EPYC).", "phonopy, phonon dispersion from given force constants (8 atoms): 2 s on 4 vCPUs (AMD EPYC).", "Together these used 6.3 vCPU-hours."]}}